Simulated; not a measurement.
{"formula": "Ba4O3F2", "space_group": "C2/m", "property": "Seebeck coefficient against doping and temperature", "of": {"carriers": "electrons"}, "method": {"name": "Boltzmann equation at a constant relaxation time, on HSE06's bands with spin–orbit coupling, as our own script fitted them to its levels and r²SCAN's", "program": "The DFT code and BoltzTraP2 26.3.1", "known_error": "In our only tests with gaps over 1 eV in r²SCAN, on three oxides and TiCoSb, whose gaps reach 2.2 eV, it fell short of all 14 measured coefficients, typically by a third."}, "notes": ["BoltzTraP2 interpolated the bands from 216 k-points that symmetry leaves distinct, and misses further points near the edges by about 1 meV.", "Each mass is that of one parabolic band with as many electrons and the same conductivity or Seebeck coefficient.", "The values without an axis are for grains of all orientations side by side. In so low a symmetry the axes are the conductivity's principal ones, which are found anew at each doping and temperature.", "While one sign of carrier conducts, the coefficient depends on how the relaxation time changes with energy, and not on its length. The second set of values has scattering in proportion to the density of states, which in doped crystals missed measurements by more, nearly always falling short, and sometimes had the wrong sign.", "Doping only moves the Fermi level in the static crystal's bands, which is crude at 10²¹ per cm³. Phonon drag and polarons are left out, and whether the crystal can be so doped or so heated isn't calculated.", "The remaining notes are on the crystal's structure and ground state.", "The gap in r²SCAN is typically 20 to 30% too narrow, by our tests."], "values": {"net_doping_per_cm3": [1e+18, 1e+19, 1e+20, 1e+21], "seebeck_coefficient_microvolt_per_K": {"300 K": [-458, -270, -133, -25], "600 K": [-588, -392, -210, -53], "900 K": [-644, -447, -254, -81]}, "seebeck_coefficient_with_scattering_by_density_of_states_microvolt_per_K": {"300 K": [-367, -178, -55, -13], "600 K": [-488, -294, -133, -33], "900 K": [-564, -368, -188, -49]}, "seebeck_coefficient_by_axis_microvolt_per_K": {"best conducting": {"300 K": [-443, -254, -123, -33], "600 K": [-575, -380, -228, -65], "900 K": [-664, -466, -272, -93]}, "second": {"300 K": [-479, -292, -152, -10], "600 K": [-611, -415, -202, -34], "900 K": [-633, -435, -243, -64]}, "third": {"300 K": [-459, -271, -122, -31], "600 K": [-574, -378, -193, -56], "900 K": [-629, -432, -241, -79]}}, "conductivity_over_relaxation_time_1e18_per_ohm_m_s": {"300 K": [0.047, 0.47, 4.3, 35], "600 K": [0.043, 0.42, 4.1, 33], "900 K": [0.039, 0.39, 3.8, 31]}, "conductivity_over_relaxation_time_by_axis_1e18_per_ohm_m_s": {"best conducting": {"300 K": [0.062, 0.6, 5.0, 47], "600 K": [0.049, 0.48, 4.7, 46], "900 K": [0.047, 0.47, 4.7, 44]}, "second": {"300 K": [0.042, 0.42, 4.6, 35], "600 K": [0.046, 0.46, 4.5, 31], "900 K": [0.042, 0.42, 4.1, 29]}, "third": {"300 K": [0.039, 0.38, 3.4, 22], "600 K": [0.033, 0.33, 3.0, 21], "900 K": [0.028, 0.28, 2.7, 20]}}, "fermi_level_above_the_conduction_band_bottom_eV": {"300 K": [-0.06, 0.0, 0.09, 0.32], "600 K": [-0.2, -0.08, 0.06, 0.31], "900 K": [-0.37, -0.19, 0.0, 0.3]}, "conductivity_mass_in_electron_masses": {"300 K": [0.59, 0.6, 0.65, 0.81], "600 K": [0.66, 0.66, 0.69, 0.86], "900 K": [0.72, 0.72, 0.74, 0.91]}, "seebeck_mass_in_electron_masses": {"300 K": [0.76, 0.8, 1.1, 0.83], "600 K": [1.0, 1.1, 1.1, 0.9], "900 K": [1.1, 1.1, 1.1, 0.94]}, "highest_power_factor_over_relaxation_time_1e10_W_per_m_K2_s": {"300 K": 8.5, "600 K": 21, "900 K": 31}, "doping_at_that_power_factor_per_cm3": {"300 K": 2e+20, "600 K": 2e+20, "900 K": 3e+20}, "seebeck_coefficient_at_that_power_factor_microvolt_per_K": {"300 K": -98, "600 K": -147, "900 K": -163}, "with_a_coefficient_of_at_least_100_microvolt_per_K": {"highest_power_factor_over_relaxation_time_1e10_W_per_m_K2_s": {"300 K": 8.5}, "doping_at_that_power_factor_per_cm3": {"300 K": 2e+20}, "seebeck_coefficient_at_that_power_factor_microvolt_per_K": {"300 K": -101}}, "gap_of_these_bands_eV": 4.16}, "structure": {"cell": {"a": 13.149, "b": 3.882, "c": 9.948, "beta": 123.81}, "sites": [["Ba", "4i", 0.2326, 0, 0.2945], ["Ba", "4i", 0.4108, 0, 0.1117], ["O", "2a", 0, 0, 0], ["O", "4i", 0.2096, 0, 0.8254], ["F", "4i", 0.3627, 0, 0.6178]], "relaxed_in": "r²SCAN", "starting_structure": "a calculated one from the Alexandria database"}, "ground_state": {"method": "r²SCAN", "program": "dft", "energy_above_hull_meV_per_atom": 60, "magnetic_order": "none"}, "notes_on_the_results": {"notes": ["The bands are r²SCAN's, corrected by a fit to HSE06's own levels at 50 k-points. Near the edges the fit misses a point that is left out of it by about 2 meV, on average.", "The bands have a gap of 4.16 eV, against a gap of 3.24 eV in r²SCAN with spin–orbit coupling.", "Within 0.3 eV of their bottom, the conduction bands have minima at Γ (one valley) and at the zone-boundary point k = (1, 0, 0) (one valley, 0.07 eV higher). Here k is in the reciprocal axes of the conventional cell. Valleys with a barrier of under 15 meV between them count as one.", "The highest power factor is sought among the dopings of 10¹⁷ to 10²¹ per cm³ that give the coefficient the carriers' own sign, and leave the Fermi level within 0.5 eV of the gap. At 300 K its coefficient is under 100 μV/K in size, so the carriers' own conduction of heat would leave a poor thermoelectric."]}, "run_times": {"this_property": ["r²SCAN+SOC single point with band energies, 4 runs (9 atoms, 48 k-points): from 9 s (bands at 12 k-points) to 1.8 min (bands at 160 k-points) on 16 vCPUs (Intel Xeon), summing to 2.4 min.", "Gaussian-process model of a hybrid's correction to the bands, 3 runs: 2 s each on 4 vCPUs (AMD EPYC), summing to 6 s.", "HSE06+SOC single point with band energies, 2 runs (9 atoms, 30 k-points, light settings): 71 s (bands at 21 k-points) and 91 s (bands at 17 k-points) on 16 vCPUs (Intel Xeon).", "BoltzTraP2, band interpolation and Boltzmann transport (9 atoms, 11 bands, 216 irreducible k-points): 7 s on 4 vCPUs (AMD EPYC).", "BoltzTraP2, band interpolation and search for valleys (9 atoms, 11 bands, 216 irreducible k-points): 4 s on 4 vCPUs (AMD EPYC).", "Together these used 83 vCPU-minutes."]}}